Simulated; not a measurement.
{"material": "amorphous SiO₂/largely crystalline HfO₂ with an oxide layer of 75% Sc and 25% La", "family": "dipole layers between amorphous silica and largely crystalline hafnia", "design": {"dopant": "La", "codopant": "Sc", "share": 75}, "added_cations_1e14_per_cm2": {"La": 1.81, "Sc": 5.44}, "method": "Learned potentials made this structure. NEP89 quenched the two films, and PET-MAD relaxed them, and then, with every mass set to 25 u, melted the middle of the stack at 5000 K, held it at 3200 K for 4.5 ps, cooled it to 1400 K in 9 ps and then to 100 K, and relaxed it. r²SCAN at 500 eV (PAW, Γ point, dipole correction) then relaxed it for up to 12 steps, towards 0.12 eV/Å. Atoms tagged 0 stayed where the potentials put them, and those tagged 2 moved as one body. The undoped stacks' and crystalline oxides' values were calculated beforehand in the DFT code, with the same PAW files. A threshold shift is the vacuum step of a blank, which is the same stack with a layer of HfO₂, less this stack's.", "check_against_measurements": "This method missed its check: for six elements, differences between mean shifts were 0.32 V off, where 0.25 was allowed and predicting no change gives 0.44. That supports a large change's direction, and not its size. The other quantities are unchecked. Measured with Sc alone, in other stacks: −0.05 V for a whole film of its oxide, with fixed charge taken out (Adachi et al., ECS Transactions 11(4), 157, 2007).", "limits": "There is no silicon channel, gate metal or fixed charge, and the layer was put at the interface by hand. The potentials have no explicit long-range electrostatics. PET-MAD's energies favour large dipoles more than r²SCAN's do, so it probably exaggerates differences between layers. The slab's free faces can set its gap. The melt's height is fixed by an assumed volume for each oxide, which the added thickness mostly repeats.", "note": "This is one small glass. Its step scatters from glass to glass by 0.6 to 1.2 V, depending on the layer, so only the mean of many is a prediction. A state's shares are as the DFT code divides it among the atoms, and another division would give other shares.", "zero_of_the_shifts": "The blank only adds HfO₂ to HfO₂, which should shift nothing, yet its vacuum step lies 0.26 ± 0.05 V from that of the stack with no layer, for an unknown cause. So the zero of these shifts is unsure by about that much, and those from the blank were mostly more negative than the measured ones.", "threshold_shift_of_all_cells_V": {"mean": -0.344, "standard_error": 0.061, "cells": 128, "mean_from_the_stack_with_no_layer": -0.079}, "r2SCAN": {"vacuum_step_hafnia_less_silica_eV": -0.579, "slab_gap_eV": 4.431, "highest_filled_state_shares": {"O": 0.94, "Si": 0.01, "Hf": 0.03, "Sc": 0.02, "La": 0.01}, "lowest_empty_state_shares": {"O": 0.52, "Si": 0.04, "Hf": 0.2, "Sc": 0.12, "La": 0.12}, "threshold_shift_V": -0.188, "largest_force_left_eV_per_angstrom": 0.091, "dopants": {"La": {"effective_coordination_number": 4.61, "oxygen_bond_angstrom": 2.384, "share_of_its_oxygens_on_Si": 0.54, "share_of_its_oxygens_on_Hf": 0.54}, "Sc": {"effective_coordination_number": 5.19, "oxygen_bond_angstrom": 2.087, "share_of_its_oxygens_on_Si": 0.38, "share_of_its_oxygens_on_Hf": 0.58}}, "Si_O_Si_bridges": 43, "oxygens_on_one_Si": 10, "O_O_bonds": 0}, "structure_from_the_learned_potentials": {"cell_angstrom": [10.5, 10.5, 29.0], "elements": "O Si Si O O Si Si O O Si O O O O O O Si Si O O O O O Si O O O O O Si O O Si Si Si O O O O O Si O Si O O Si O Si O O O O O O Si Si Si O Si O Si O O O O O Si Si Si O O O O O Hf O O O O O Hf O Hf O Hf O O O O Hf O O O O O Hf O Hf Hf O Hf O O Hf Hf O O O O Hf O O Hf O O Hf Hf O Hf Hf O Hf Hf O O O Hf O O O O Hf O Hf O O Hf Hf O O O O O O Sc O O O O O O O O Sc La Sc Sc La O O Sc Sc O O", "tags": "10001001011011011111001100001111101001110010110010011001110010110010011122221221212122121122222112222121121211221221121211111121211221122211111111111111111111111111", "positions_angstrom": [[0.332, 3.716, 10.456], [0.858, 0.258, 6.809], [0.683, 7.931, 6.462], [0.767, 7.976, 8.092], [4.355, 4.708, 16.042], [5.648, 7.048, 6.716], [1.409, 3.101, 6.874], [5.86, 8.127, 12.22], [6.904, 7.275, 5.664], [2.77, 1.852, 12.724], [9.169, 9.844, 12.434], [8.52, 2.298, 8.337], [4.394, 1.865, 12.858], [6.578, 2.292, 14.176], [2.857, 6.079, 8.181], [2.402, 0.203, 12.7], [1.862, 7.178, 12.172], [5.657, 1.113, 13.566], [8.57, 7.505, 11.672], [0.495, 8.023, 12.311], [10.346, 3.455, 6.616], [1.143, 9.414, 5.928], [2.138, 2.546, 14.031], [9.746, 8.666, 11.544], [4.306, 6.373, 6.06], [8.108, 4.556, 7.115], [7.948, 8.412, 7.748], [8.141, 2.042, 5.864], [6.423, 0.316, 12.264], [7.466, 2.499, 9.579], [9.119, 4.894, 11.893], [2.039, 9.239, 10.322], [5.324, 6.64, 11.946], [8.178, 8.204, 6.128], [5.856, 0.142, 10.728], [1.36, 10.481, 8.332], [1.685, 6.778, 5.934], [2.294, 2.21, 11.192], [6.491, 9.468, 9.779], [1.875, 6.558, 10.665], [8.206, 0.493, 6.417], [6.148, 6.028, 7.864], [7.442, 2.702, 15.522], [6.993, 0.261, 7.512], [1.888, 6.147, 13.387], [2.986, 9.666, 11.549], [1.627, 2.932, 8.462], [8.802, 3.104, 6.94], [10.014, 9.12, 10.019], [5.395, 8.51, 7.445], [6.852, 3.969, 9.366], [8.408, 2.495, 10.881], [4.45, 6.511, 10.514], [9.749, 0.4, 6.932], [2.838, 5.842, 6.587], [1.831, 3.258, 10.04], [8.148, 6.002, 11.143], [4.603, 6.026, 13.256], [6.639, 9.308, 8.181], [1.596, 1.596, 6.241], [9.624, 3.359, 11.468], [2.412, 4.269, 6.302], [4.282, 10.329, 10.862], [6.238, 1.496, 9.902], [9.667, 7.594, 5.938], [8.064, 9.692, 5.423], [3.115, 5.917, 9.807], [0.899, 9.18, 9.183], [7.376, 5.182, 8.433], [8.316, 5.987, 9.513], [10.122, 2.572, 12.759], [3.023, 4.338, 10.1], [4.587, 6.576, 21.766], [4.256, 8.326, 23.577], [3.108, 10.076, 23.151], [7.065, 4.826, 23.531], [0.695, 1.357, 19.949], [9.51, 8.329, 23.574], [7.108, 10.08, 21.571], [3.528, 3.475, 18.342], [0.444, 1.326, 22.044], [8.599, 6.721, 17.814], [5.701, 4.826, 22.052], [8.419, 8.372, 19.766], [3.111, 3.076, 23.148], [1.813, 4.832, 23.527], [1.034, 3.28, 17.586], [7.114, 6.57, 21.569], [6.081, 3.065, 18.162], [7.125, 10.006, 19.384], [4.584, 3.076, 21.758], [4.582, 10.079, 21.766], [9.835, 6.58, 21.761], [1.812, 1.326, 23.517], [9.509, 4.832, 23.577], [1.906, 10.119, 19.383], [3.123, 8.385, 19.695], [8.364, 6.577, 23.154], [5.699, 1.328, 22.056], [9.507, 1.322, 23.572], [8.362, 3.077, 23.159], [3.004, 9.687, 17.658], [1.859, 3.08, 21.565], [1.874, 2.894, 19.432], [3.467, 6.128, 14.911], [7.114, 3.077, 21.573], [3.655, 1.548, 16.432], [9.835, 3.08, 21.769], [7.302, 1.405, 16.566], [9.406, 1.068, 17.187], [9.828, 10.076, 21.756], [7.068, 8.326, 23.523], [9.986, 4.846, 17.942], [1.859, 10.074, 21.564], [1.863, 6.576, 21.564], [7.594, 2.879, 19.419], [7.275, 6.574, 19.458], [4.253, 1.331, 23.577], [5.034, 4.801, 17.98], [3.111, 6.575, 23.152], [3.779, 7.78, 15.999], [4.382, 8.194, 18.1], [1.935, 6.694, 19.491], [7.958, 10.394, 14.506], [0.93, 4.802, 19.817], [5.68, 9.913, 17.825], [0.45, 4.83, 22.05], [3.577, 6.237, 18.454], [1.815, 8.328, 23.521], [0.319, 10.131, 18.031], [0.628, 8.356, 19.941], [8.362, 10.076, 23.153], [7.065, 1.331, 23.532], [9.805, 8.358, 18.333], [5.855, 8.219, 19.814], [4.255, 4.822, 23.572], [0.448, 8.33, 22.046], [5.697, 8.328, 22.052], [8.365, 9.657, 17.432], [3.158, 1.225, 19.458], [5.884, 5.037, 19.897], [8.468, 1.024, 19.215], [6.005, 1.221, 19.923], [0.621, 6.737, 17.982], [2.759, 3.348, 16.335], [9.055, 2.494, 15.214], [9.528, 5.286, 16.011], [5.233, 10.442, 14.611], [3.074, 8.275, 12.401], [1.902, 5.013, 15.611], [7.244, 7.879, 15.037], [6.661, 5.72, 11.638], [0.19, 0.48, 15.537], [4.7, 1.474, 18.21], [0.214, 4.416, 14.287], [6.835, 9.84, 15.998], [7.616, 6.181, 16.094], [2.734, 10.251, 15.488], [7.076, 4.228, 15.91], [6.086, 6.589, 17.652], [7.376, 8.881, 13.235], [9.584, 0.872, 13.947], [8.505, 4.825, 19.476], [9.05, 2.991, 17.914]]}, "structure_after_r2SCAN": {"cell_angstrom": [10.5, 10.5, 29.0], "elements": "O Si Si O O Si Si O O Si O O O O O O Si Si O O O O O Si O O O O O Si O O Si Si Si O O O O O Si O Si O O Si O Si O O O O O O Si Si Si O Si O Si O O O O O Si Si Si O O O O O Hf O O O O O Hf O Hf O Hf O O O O Hf O O O O O Hf O Hf Hf O Hf O O Hf Hf O O O O Hf O O Hf O O Hf Hf O Hf Hf O Hf Hf O O O Hf O O O O Hf O Hf O O Hf Hf O O O O O O Sc O O O O O O O O Sc La Sc Sc La O O Sc Sc O O", "tags": "10001001011011011111001100001111101001110010110010011001110010110010011122221221212122121122222112222121121211221221121211111121211221122211111111111111111111111111", "positions_angstrom": [[0.268, 3.73, 10.381], [0.858, 0.258, 6.809], [0.683, 7.931, 6.462], [0.767, 7.976, 8.092], [4.255, 4.555, 15.8], [5.648, 7.048, 6.716], [1.409, 3.101, 6.874], [5.802, 8.129, 12.125], [6.904, 7.275, 5.664], [2.74, 1.878, 12.665], [9.104, 9.876, 12.306], [8.52, 2.298, 8.337], [4.357, 1.876, 12.768], [6.523, 2.272, 14.082], [2.857, 6.079, 8.181], [2.371, 0.231, 12.675], [1.824, 7.224, 12.124], [5.605, 1.099, 13.48], [8.562, 7.489, 11.641], [0.463, 8.074, 12.283], [10.346, 3.455, 6.616], [1.143, 9.414, 5.928], [2.11, 2.644, 13.924], [9.709, 8.675, 11.487], [4.306, 6.373, 6.06], [8.108, 4.556, 7.115], [7.948, 8.412, 7.748], [8.141, 2.042, 5.864], [6.396, 0.336, 12.184], [7.435, 2.488, 9.555], [9.074, 4.865, 11.857], [2.013, 9.256, 10.332], [5.292, 6.636, 11.877], [8.178, 8.204, 6.128], [5.817, 0.156, 10.672], [1.36, 10.481, 8.332], [1.685, 6.778, 5.934], [2.236, 2.2, 11.142], [6.483, 9.47, 9.769], [1.844, 6.629, 10.611], [8.206, 0.493, 6.417], [6.148, 6.028, 7.864], [7.382, 2.636, 15.438], [6.993, 0.261, 7.512], [1.822, 6.144, 13.291], [2.97, 9.692, 11.539], [1.627, 2.932, 8.462], [8.802, 3.104, 6.94], [9.989, 9.111, 9.964], [5.395, 8.51, 7.445], [6.852, 3.969, 9.366], [8.364, 2.46, 10.864], [4.435, 6.525, 10.444], [9.749, 0.4, 6.932], [2.838, 5.842, 6.587], [1.785, 3.278, 10.027], [8.129, 5.995, 11.112], [4.537, 5.998, 13.142], [6.639, 9.308, 8.181], [1.596, 1.596, 6.241], [9.588, 3.337, 11.408], [2.412, 4.269, 6.302], [4.244, 10.341, 10.807], [6.186, 1.502, 9.829], [9.667, 7.594, 5.938], [8.064, 9.692, 5.423], [3.082, 5.936, 9.797], [0.899, 9.18, 9.183], [7.376, 5.182, 8.433], [8.33, 5.986, 9.488], [10.134, 2.54, 12.663], [2.953, 4.372, 10.142], [4.434, 6.428, 21.523], [4.104, 8.178, 23.334], [2.956, 9.928, 22.908], [6.913, 4.678, 23.288], [0.541, 1.211, 19.692], [9.358, 8.181, 23.332], [6.956, 9.932, 21.329], [3.364, 3.36, 18.102], [0.292, 1.179, 21.802], [8.478, 6.596, 17.627], [5.549, 4.678, 21.81], [8.292, 8.24, 19.551], [2.959, 2.928, 22.906], [1.661, 4.684, 23.284], [0.862, 3.052, 17.316], [6.962, 6.422, 21.327], [5.9, 2.887, 17.952], [7.039, 9.892, 19.173], [4.432, 2.928, 21.515], [4.43, 9.931, 21.524], [9.683, 6.432, 21.519], [1.66, 1.179, 23.274], [9.357, 4.684, 23.335], [1.796, 9.986, 19.178], [2.981, 8.226, 19.478], [8.212, 6.429, 22.912], [5.547, 1.181, 21.813], [9.355, 1.174, 23.33], [8.21, 2.93, 22.917], [3.021, 9.657, 17.532], [1.706, 2.932, 21.322], [1.714, 2.75, 19.177], [3.376, 6.04, 14.795], [6.962, 2.929, 21.33], [3.53, 1.43, 16.203], [9.682, 2.933, 21.526], [7.261, 1.317, 16.442], [9.379, 0.995, 17.048], [9.676, 9.929, 21.513], [6.916, 8.178, 23.28], [9.826, 4.735, 17.767], [1.706, 9.926, 21.321], [1.711, 6.428, 21.322], [7.421, 2.755, 19.203], [7.136, 6.445, 19.239], [4.101, 1.183, 23.334], [4.912, 4.642, 17.738], [2.959, 6.428, 22.91], [3.655, 7.696, 15.855], [4.297, 8.059, 17.941], [1.809, 6.548, 19.244], [7.904, 10.366, 14.383], [0.765, 4.661, 19.541], [5.616, 9.778, 17.617], [0.297, 4.683, 21.807], [3.464, 6.094, 18.237], [1.663, 8.181, 23.279], [0.272, 9.971, 17.783], [0.497, 8.214, 19.71], [8.21, 9.928, 22.91], [6.913, 1.183, 23.289], [9.691, 8.235, 18.118], [5.72, 8.089, 19.597], [4.103, 4.674, 23.329], [0.296, 8.182, 21.804], [5.545, 8.18, 21.81], [8.306, 9.576, 17.251], [3.016, 1.126, 19.289], [5.75, 4.882, 19.656], [8.357, 0.92, 19.044], [5.866, 1.068, 19.697], [0.504, 6.63, 17.735], [2.626, 3.219, 16.09], [8.988, 2.456, 15.091], [9.383, 5.222, 15.816], [5.179, 10.393, 14.47], [3.04, 8.306, 12.401], [1.794, 4.993, 15.533], [7.183, 7.839, 14.879], [6.638, 5.722, 11.59], [0.152, 0.422, 15.353], [4.531, 1.294, 18.001], [0.141, 4.418, 14.174], [6.769, 9.776, 15.857], [7.487, 6.109, 15.911], [2.607, 10.081, 15.359], [6.96, 4.139, 15.87], [5.956, 6.469, 17.436], [7.329, 8.88, 13.128], [9.521, 0.86, 13.82], [8.356, 4.714, 19.281], [8.911, 2.9, 17.755]]}, "run_times": ["melt and quench of 2 cells with the learned potential PET-MAD, 64 runs (164 atoms): 1,986 to 5,424 s each on 4 vCPUs (AMD EPYC, Intel Xeon).", "r²SCAN relaxation, 128 runs (164 atoms): 110 to 802 s each on 16 vCPUs (AMD EPYC, Intel Xeon).", "HSE06 single point, 4 runs (164 atoms): 373 to 626 s each on 16 vCPUs (AMD EPYC, Intel Xeon)."]}